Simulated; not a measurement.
{"reaction": "[In(H₂O)₆]³⁺ + S₂O₃²⁻ ⇌ [In(S₂O₃)(H₂O)₅]⁺ + H₂O", "what": "Binding of S₂O₃²⁻, to give In(III) with 1 × thiosulfate, at a net charge of +1", "ligand": {"name": "thiosulfate", "as_a_neutral_molecule": "H₂S₂O₃", "SMILES_without_its_movable_protons,_and_with_its_donors_numbered": "[S-:1]S([O-:2])(=[O:3])=[O:4]"}, "about": "An equilibrium in water at 25 °C and infinite dilution, of the sort that decides what wet etches, cleans and polishes dissolve and keep in solution. A complex here has one central atom, and is given in its lowest form found, with whatever number of bound waters that has. Ions and ligands are crossed to fill series, so many of these species would really precipitate, polymerise or react further, or form too slowly to be seen, and none of that is considered.", "series": ["Binding of S₂O₃²⁻, to give M(III) with 1 × thiosulfate, at a net charge of +1", "Binding of L, with a charge of −2, to give In(III) with 1 × L, at a net charge of +1", "Binding of S₂O₃²⁻, to give In(III) with n × thiosulfate, at a net charge of +3 − 2n"], "method": {"solvent": "There are two models of the water, both inside a continuum. The fuller one gives each solute 12 explicit outer waters, beyond any that are bound to its centre. The other has no outer waters. The continuum has no hydrogen bonds, and hydrates small or highly charged ions too weakly, so without outer waters a reaction that neutralises charge is often too favourable by many powers of ten.", "structures": "The learned potential OrbMol-v2, with a cheap continuum and corrections from DFT, searched the number of bound waters, the donors, the protons' places, the shape and the conformation. The lowest forms were then relaxed in B3LYP-D4 by PySCF, in C-PCM water with SMD's radii, with def2-SVP on H to F, def2-TZVP on heavier atoms (less the main groups' f functions), and diffuse functions on N, chalcogens and halogens. They were ranked by their free energy in ωB97M-V, the main method, less 8 kJ/mol for each bound water, which is our estimate of its gain from outer waters. The lowest was given outer waters, as were any close second and any likely form with one or two more bound waters, which may last only among outer ones. The lowest of those was then taken, by that method and the potential's vibrations, or by DFT's own where those were in doubt. It's used in every method. The model with no outer waters uses the form from which that cluster was begun, which needn't be its own lowest. Except under its clusters, a species is described below as it is with no outer waters.", "outer_waters": "The learned potential searched about 250 arrangements of the outer waters on that form, and B3LYP-D4 relaxed the whole of the likeliest cluster in which the solute keeps its protons and ligands. Its vibrations are from one-sided differences of DFT's forces, less the potential's estimate of their anharmonic error. A solute X has the chemical potential of X(H₂O)₁₂, less that of (H₂O)₁₂ at a twelfth of the liquid's concentration. One minimum so stands for the liquid's many arrangements. Bound waters may come off as it relaxes, which leaves more than 12 outer ones, and those further ones are subtracted at water's own chemical potential. The solute's conformation isn't searched again among the waters, so it may keep an inner hydrogen bond that they would really open. A free ligand, or an ion with only water's ligands, usually has the mean of two or three independent searches. Any CCSD(T) value with outer waters is ωB97M-V's, plus what CCSD(T) changes in the reaction without them, in which each proton is for this counted as H₃O⁺ less H₂O. There is none if a species has another form among the waters.", "free_energies": "All methods share the terms for nuclear motion: a rigid rotor with B3LYP-D4's unscaled harmonic vibrations, from differences of its forces, with Grimme's free-rotor entropy for modes under about 100 cm⁻¹. Small imaginary wavenumbers, which waters' nearly free turns often give, count as real. The terms include the spin's multiplicity and the symmetry number, which for a complex and its clusters is that of its donors on the nearest ideal polyhedron, halved if it's chiral and its ligand isn't. A linear complex has the whole molecule's, if that is larger. Other forms, conformers and orbital degeneracy aren't counted. Solutes are at 1 mol/L, and water is the pure liquid.", "energies": "Final energies are single points by PySCF, in the def2-TZVPD basis with density fitting, in SMD's continuum of water at 25 °C, with SMD18's radii for Br and I and at least 2 Å for each metal. Elements past Kr have def2's scalar-relativistic core potentials, and there is no other relativity, no spin–orbit coupling and no counterpoise correction. The second continuum is C-PCM, with 1.2 times the van der Waals radii (1.32 Å for H, and at least 2.4 Å for metals) and no surface tensions. The values in a vacuum are on the same structures. There most ions with two or more negative charges don't bind their last electrons, which only the basis holds in. CCSD(T) is a composite estimate of its basis limit in a vacuum, with ωB97M-V's solvation energy added: Hartree–Fock in quadruple zeta, MP2's correlation extrapolated from triple and quadruple zeta (both by PySCF), and Psi4's DLPNO-CCSD(T) less its local MP2 in triple zeta, with its normal cut-offs, but for a tight one on pairs and looser ones on triples. The bases are jun-cc-pV(n+d)Z for H, B to F and Al to Cl, cc-pwCVnZ for the d block, and aug-cc-pwCVnZ less its highest diffuse shell for the heavier p block, with core potentials from Cu on. The d block's outer cores and the heavier p block's d shells are correlated, and other cores are frozen. On 14 small reactions of ours, the local approximation was 0.014 eV (0.6% of their mean size) from canonical CCSD(T) on average, and at most 0.04 eV (3%), and bound every complex a little too weakly.", "water": "With outer waters, a water molecule's chemical potential is the step from (H₂O)₁₂ to (H₂O)₁₃, by the means of about 16 searches of each. Without them, it's that of one molecule in the continuum, at 55.34 mol/L.", "properties": "Charges, spins and Wiberg's bond orders are of ωB97M-V's orbitals in SMD, in intrinsic atomic orbitals that are built on the free atoms' Hartree–Fock orbitals. The frontier levels are that calculation's too, where the lowest empty one is often a diffuse state, and the dipole is about the centre of mass.", "tests": "Of 464 species that were searched again with twice the starts, 13 came out over 14 kJ/mol lower with outer waters, which is 2.5 powers of ten in a constant, and 13 as much higher. The largest fall was 25 kJ/mol. Of 925 searches of outer waters on ions that had several, 1 ended over 25 kJ/mol above their middle one, or the lower of two. Such a stray is left out, but wouldn't be noticed in a complex with a ligand, which nearly always has only one. In 189 reactions with no outer waters, ωB97M-V/def2-QZVPPD was 2.9 kJ/mol from the main method on average (4.2% of their free energies' mean size). In 189 reactions with no outer waters, ωB97M-V by Psi4 was 0.9 kJ/mol from the main method on average (1.3% of their free energies' mean size).", "runs": "The runs below include those on rival forms, whose warnings needn't apply to the forms that are used."}, "doubts": ["Some of these results are doubtful; see the notes after them."], "results": [{"model": "with 12 outer waters", "equation": "[In(H₂O)₆]³⁺ + S₂O₃²⁻ ⇌ [In(S₂O₃)(H₂O)₅]⁺ + H₂O", "known_error": "Against 553 binding constants that were measured, or follow from measured constants, ωB97M-V's values with 12 outer waters were 2.5 powers of ten off on average (50% of their mean size), with a mean error of +1.8. The other methods' average misses were: PBE0-D3(BJ) 3.3, r²SCAN-D4 2.9, CCSD(T) 2.5 (on 131). Between like-charged cases that differ only in the ion or the ligand, the 2741 changes were off by 67% of their measured mean size, and 92% of the 1754 of a power of ten or more had the right sign. Within one oxidation state, the 2708 changes were off by 67% of their measured mean size, and 92% of the 1736 of a power of ten or more had the right sign. The check of ωB97M-V, whose marks were 2 powers of ten, 50% and 85%, was missed. For the 270 with a ligand that we class, like this one, as binding by one donor, the mean error was +0.3, with a standard deviation of 1.9. For the 22 with this case's charges, the mean error was +1.6, with a standard deviation of 1.7. For the 17 with this ion, the mean error was +0.4, with a standard deviation of 2.4. For the 2 with this ligand, the mean error was +0.8.", "scatter": "Independent searches of one solute's outer waters scatter by about 6 kJ/mol, which here is a standard deviation of about 1.4 in the value.", "log₁₀ K of binding": {"ωB97M-V": 4.1, "PBE0-D3(BJ)": 6.0, "r²SCAN-D4": 5.4, "CCSD(T)": 5.9}, "agreement": "The 4 methods agree in sign, and span 1.9, or 46% of ωB97M-V's value. They share the structures and the model of the water, whose errors aren't in that spread."}, {"model": "with no outer waters", "equation": "[In(H₂O)₆]³⁺ + S₂O₃²⁻ ⇌ [In(S₂O₃)(H₂O)₅]⁺ + H₂O", "known_error": "Against 553 binding constants that were measured, or follow from measured constants, ωB97M-V's values with no outer waters were 9.3 powers of ten off on average (185% of their mean size), with a mean error of +9.3. The other methods' average misses were: PBE0-D3(BJ) 10.0, r²SCAN-D4 10.1, LC-ωPBE-D3(BJ) 10.4, CCSD(T) 9.1 (on 188). Between like-charged cases that differ only in the ion or the ligand, the 2741 changes were off by 121% of their measured mean size, and 93% of the 1754 of a power of ten or more had the right sign. Within one oxidation state, the 2708 changes were off by 120% of their measured mean size, and 93% of the 1736 of a power of ten or more had the right sign. The check of ωB97M-V, whose marks were 2 powers of ten, 50% and 85%, was missed. For the 270 with a ligand that we class, like this one, as binding by one donor, the mean error was +6.9, with a standard deviation of 5.1. For the 22 with this case's charges, the mean error was +14.4, with a standard deviation of 6.3. For the 17 with this ion, the mean error was +11.2, with a standard deviation of 5.1. For the 2 with this ligand, the mean error was +6.5.", "log₁₀ K of binding": {"ωB97M-V": 17.9, "PBE0-D3(BJ)": 20.8, "r²SCAN-D4": 20.7, "LC-ωPBE-D3(BJ)": 18.8, "CCSD(T)": 19.8}, "agreement": "The 5 methods agree in sign, and span 2.9, or 16% of ωB97M-V's value. They share the structures and the model of the water, whose errors aren't in that spread.", "in_another_continuum": {"ωB97M-V in C-PCM": 26.5}}], "free_energy's_parts_kJ_per_mol": {"ωB97M-V energy in a vacuum": -2370.2, "ωB97M-V SMD solvation": 2242.8, "B3LYP-D4 nuclear motion, with spin and symmetry": 25.2, "total with no outer waters": -102.2, "ωB97M-V change to the model with outer waters": 79.1, "total with 12 outer waters": -23.1}, "species": [{"species": "[In(H₂O)₆]³⁺", "spin": "singlet", "coordination_number": 6, "shape": "octahedral", "bonds_to_the_centre": [{"donor": "H₂O", "B3LYP-D4_lengths_Å": [2.191, 2.192, 2.193, 2.193, 2.197, 2.199], "ωB97M-V_bond_orders": [0.33, 0.33, 0.33, 0.33, 0.33, 0.33]}], "ωB97M-V_charges_e": {"In": 1.79, "H₂O, on average": 0.2}, "most_positive_proton": {"on": "O", "ωB97M-V_charge_e": 0.451, "B3LYP-D4_bond_length_Å": 0.974}, "ωB97M-V_levels_eV": {"highest filled": -13.05, "lowest empty": -0.287}, "ωB97M-V_dipole_D": 6.04, "ωB97M-V_SMD_solvation_energy_kJ_per_mol": -1974.4, "CCSD_T1_diagnostic": 0.0109, "B3LYP-D4_zero_point_energy_kJ_per_mol": 389.9, "symmetry_number": 24, "searched": {"relaxations by the learned potential": 264, "constitutions ranked by DFT": 9, "forms that DFT began to relax": 6}, "other_forms": [{"form": "[In(H₂O)₇]³⁺", "spin": "singlet", "shape": "capped trigonal prismatic", "donors": {"H₂O": 7}, "free_energy_above_it_with_no_outer_waters_kJ_per_mol": {"ωB97M-V": 15.3, "PBE0-D3(BJ)": 21.7, "r²SCAN-D4": 11.4, "LC-ωPBE-D3(BJ)": 23.9}}, {"form": "[In(H₂O)₈]³⁺", "spin": "singlet", "shape": "square antiprismatic", "donors": {"H₂O": 8}, "free_energy_above_it_with_no_outer_waters_kJ_per_mol": {"ωB97M-V": 23.5, "PBE0-D3(BJ)": 35.5, "r²SCAN-D4": 18.6, "LC-ωPBE-D3(BJ)": 40.1}}], "forms_compared_with_outer_waters": {"about": "Each is from its own search, and as DFT left it. Their free energies are by ωB97M-V and the learned potential's vibrations, and are unsure by about 10 kJ/mol. ", "forms": [{"form": "[In(H₂O)₆]³⁺", "spin": "singlet", "shape": "octahedral", "donors": {"H₂O": 6}, "free_energy_kJ_per_mol": 0}, {"form": "[In(H₂O)₈]³⁺", "spin": "singlet", "shape": "dodecahedral", "donors": {"H₂O": 8}}]}, "its_clusters_with_outer_waters": [{"hydrogen_bonds_given_to_the_outer_waters": 12, "hydrogen_bonds_taken_from_them": 3, "ωB97M-V_charge_on_them_e": 0.91, "B3LYP-D4_bonds_to_the_centre_Å": {"H₂O": [2.196, 2.199, 2.2, 2.203, 2.204, 2.215]}, "ωB97M-V_chemical_potential_less_that_with_no_outer_waters_kJ_per_mol": -68.6}, {"hydrogen_bonds_given_to_the_outer_waters": 12, "hydrogen_bonds_taken_from_them": 2, "ωB97M-V_charge_on_them_e": 0.98, "B3LYP-D4_bonds_to_the_centre_Å": {"H₂O": [2.168, 2.185, 2.198, 2.198, 2.219, 2.233]}, "ωB97M-V_chemical_potential_less_that_with_no_outer_waters_kJ_per_mol": -74.7}]}, {"species": "S₂O₃²⁻", "spin": "singlet", "ωB97M-V_most_negative_donor's_charge_e": -1.11, "ωB97M-V_levels_eV": {"highest filled": -7.742, "lowest empty": 0.965}, "ωB97M-V_dipole_D": 1.03, "ωB97M-V_SMD_solvation_energy_kJ_per_mol": -891.0, "CCSD_T1_diagnostic": 0.0173, "B3LYP-D4_zero_point_energy_kJ_per_mol": 34.1, "symmetry_number": 3, "searched": {"relaxations by the learned potential": 176, "constitutions ranked by DFT": 1, "forms that DFT began to relax": 2}, "its_clusters_with_outer_waters": [{"hydrogen_bonds_given_to_the_outer_waters": 0, "hydrogen_bonds_taken_from_them": 8, "ωB97M-V_charge_on_them_e": -0.5, "ωB97M-V_chemical_potential_less_that_with_no_outer_waters_kJ_per_mol": -19.9}, {"hydrogen_bonds_given_to_the_outer_waters": 0, "hydrogen_bonds_taken_from_them": 8, "ωB97M-V_charge_on_them_e": -0.51, "ωB97M-V_chemical_potential_less_that_with_no_outer_waters_kJ_per_mol": -18.9}, {"hydrogen_bonds_given_to_the_outer_waters": 0, "hydrogen_bonds_taken_from_them": 8, "ωB97M-V_charge_on_them_e": -0.51, "ωB97M-V_chemical_potential_less_that_with_no_outer_waters_kJ_per_mol": -23.4}]}, {"species": "[In(S₂O₃)(H₂O)₅]⁺", "spin": "singlet", "coordination_number": 6, "shape": "octahedral", "opposite_each_other": ["H₂O and H₂O", "H₂O and H₂O", "H₂O and S of S₂O₃"], "bonds_to_the_centre": [{"donor": "S of S₂O₃", "B3LYP-D4_lengths_Å": [2.487], "ωB97M-V_bond_orders": [0.77]}, {"donor": "H₂O", "B3LYP-D4_lengths_Å": [2.231, 2.24, 2.246, 2.25, 2.254], "ωB97M-V_bond_orders": [0.3, 0.3, 0.29, 0.29, 0.29]}], "ωB97M-V_charges_e": {"In": 1.48, "S₂O₃": -1.26, "H₂O, on average": 0.16}, "most_positive_proton": {"on": "O", "ωB97M-V_charge_e": 0.444, "B3LYP-D4_bond_length_Å": 0.974}, "ωB97M-V_levels_eV": {"highest filled": -9.489, "lowest empty": -0.062}, "ωB97M-V_dipole_D": 32.49, "ωB97M-V_SMD_solvation_energy_kJ_per_mol": -591.8, "CCSD_T1_diagnostic": 0.0152, "B3LYP-D4_zero_point_energy_kJ_per_mol": 368.0, "symmetry_number": 4, "searched": {"relaxations by the learned potential": 220, "constitutions ranked by DFT": 32, "forms that DFT began to relax": 9}, "other_forms": [{"form": "[In(S₂O₃)(H₂O)₆]⁺", "spin": "singlet", "shape": "pentagonal bipyramidal", "donors": {"S of S₂O₃": 1, "H₂O": 6}, "free_energy_above_it_with_no_outer_waters_kJ_per_mol": {"ωB97M-V": 21.0, "PBE0-D3(BJ)": 26.7, "r²SCAN-D4": 19.7, "LC-ωPBE-D3(BJ)": 28.8}}], "B3LYP-D4_harmonic_wavenumbers_cm⁻¹": "38 67 74 87 96 105 109 120 126 134 144 166 172 191 207 223 294 299 311 334 342 356 368 370 378 389 488 500 514 516 517 607 618 630 651 661 690 854 879 991 1110 1189 1580 1581 1583 1585 1590 3291 3309 3719 3720 3723 3768 3770 3794 3794 3795", "B3LYP-D4_atoms_Å": "In 0.000 0.000 0.000; S 0.250 -1.247 -2.137; S 0.669 0.363 -3.444; O 0.813 -0.259 -4.751; O 1.909 0.998 -2.962; O -0.472 1.294 -3.368; O 1.880 1.186 -0.282; O -1.163 1.744 -0.817; O 1.071 -1.519 1.260; O -0.145 1.149 1.907; O -1.867 -1.051 0.702; H 1.834 2.089 0.074; H 2.045 1.269 -1.258; H -2.118 1.679 -0.646; H -1.051 1.728 -1.805; H 0.806 -1.538 2.197; H 2.040 -1.420 1.260; H -0.250 0.606 2.708; H -0.872 1.796 1.925; H -2.187 -0.745 1.569; H -2.625 -0.967 0.096", "forms_compared_with_outer_waters": {"about": "Each is from its own search, and as DFT left it. Their free energies are by ωB97M-V and the learned potential's vibrations, and are unsure by about 10 kJ/mol. ", "forms": [{"form": "[In(S₂O₃)(H₂O)₅]⁺", "spin": "singlet", "shape": "octahedral", "donors": {"S of S₂O₃": 1, "H₂O": 5}, "free_energy_kJ_per_mol": 0}, {"form": "[In(S₂O₃)(H₂O)₆]⁺", "spin": "singlet", "shape": "pentagonal bipyramidal", "donors": {"S of S₂O₃": 1, "H₂O": 6}, "free_energy_kJ_per_mol": 7}]}, "its_clusters_with_outer_waters": [{"hydrogen_bonds_given_to_the_outer_waters": 8, "hydrogen_bonds_taken_from_them": 5, "ωB97M-V_charge_on_them_e": 0.45, "B3LYP-D4_bonds_to_the_centre_Å": {"S of S₂O₃": [2.522], "H₂O": [2.214, 2.22, 2.237, 2.256, 2.267]}, "ωB97M-V_chemical_potential_less_that_with_no_outer_waters_kJ_per_mol": -22.3}], "the_first_cluster's_B3LYP-D4_atoms_Å": "In 0.000 0.000 0.000; S 0.011 -1.484 -2.039; S 0.329 -0.096 -3.574; O 0.298 -0.876 -4.802; O 1.645 0.537 -3.332; O -0.752 0.911 -3.505; O 1.750 1.246 -0.724; O -1.368 1.537 -0.926; O 1.271 -1.417 1.143; O 0.248 1.434 1.698; O -1.756 -0.758 1.115; H 1.583 2.203 -0.501; H 1.839 1.159 -1.704; H -2.312 1.265 -0.786; H -1.228 1.482 -1.902; H 1.104 -1.407 2.123; H 2.218 -1.114 1.044; H -0.433 1.321 2.406; H 0.295 2.368 1.372; H -1.708 -0.519 2.086; H -1.953 -1.738 0.999; O 3.641 -0.175 0.873; H 3.207 0.415 0.223; H 3.510 0.291 1.728; O 2.604 0.991 3.200; H 2.888 1.740 3.745; H 1.824 1.305 2.693; O 1.016 -1.150 3.836; H 1.321 -1.844 4.440; H 1.697 -0.437 3.861; O -0.674 4.901 -1.411; H -1.608 4.777 -1.184; H -0.560 4.462 -2.296; O -1.326 0.240 3.515; H -1.960 0.409 4.253; H -0.579 -0.290 3.871; O -0.255 3.712 -3.816; H 0.724 3.660 -3.922; H -0.516 2.772 -3.751; O -3.977 -2.173 -1.511; H -4.033 -1.244 -1.192; H -4.894 -2.486 -1.540; O -3.751 0.388 -0.370; H -3.236 -0.011 0.368; H -4.502 0.847 0.037; O -2.376 -3.216 0.456; H -3.009 -2.949 -0.258; H -2.903 -3.724 1.091; O 0.948 3.601 0.280; H 0.333 4.106 -0.324; H 1.575 4.250 0.633; O 2.455 3.136 -4.081; H 2.248 2.206 -3.851; H 3.008 3.454 -3.350; O -3.075 0.719 5.570; H -3.258 1.663 5.702; H -3.949 0.318 5.437"}], "notes_on_the_results": {"doubts": ["[In(S₂O₃)(H₂O)₅]⁺: In a cluster with outer waters: It has an imaginary wavenumber of 103i cm⁻¹, which was counted as real, so it may not be a minimum."]}, "run_times": ["a search by a learned potential (OrbMol-v2, with a cheap continuum), with single points by B3LYP-D4 in C-PCM water in PySCF, 3 runs (3 to 25 atoms): 18 to 179 s each on 8 vCPUs (AMD EPYC, Intel Xeon).", "relaxation of the likeliest forms by B3LYP-D4 in C-PCM water, in PySCF, 3 runs (19 to 25 atoms): 99 to 1,706 s each on 8 vCPUs (AMD EPYC, Intel Xeon).", "a search by a learned potential (OrbMol-v2, with a cheap continuum), with single points and forces by B3LYP-D4 in C-PCM water in PySCF (25 atoms): 411 s on 8 vCPUs (AMD EPYC).", "relaxation of the likeliest forms by B3LYP-D4 in C-PCM water, in PySCF, 2 runs (3 to 5 atoms): 17 to 62 s each on 4 vCPUs (AMD EPYC, Intel Xeon).", "vibrations by B3LYP-D4 in C-PCM water, in PySCF, 2 runs (3 to 5 atoms): 5 to 86 s each on 4 vCPUs (AMD EPYC, Intel Xeon).", "def2-TZVPD single points in PySCF, in four functionals in SMD water, and in ωB97M-V also in C-PCM and a vacuum, 10 runs (3 to 25 atoms): 11 to 964 s each on 4 vCPUs (AMD EPYC, Intel Xeon).", "vibrations by B3LYP-D4 in C-PCM water, in PySCF, 5 runs (19 to 25 atoms): 238 to 1,006 s each on 16 vCPUs (AMD EPYC, Intel Xeon).", "a search of outer waters by a learned potential (OrbMol-v2, with a cheap continuum), 9 runs (41 to 61 atoms): 370 to 1,178 s each on 32 vCPUs (AMD EPYC, Intel Xeon).", "relaxation with outer waters by B3LYP-D4 in C-PCM water, in PySCF, 8 runs (41 to 61 atoms): 394 to 1,570 s each on 16 vCPUs (AMD EPYC, Intel Xeon).", "def2-TZVPD single points in PySCF, in three functionals in SMD water, 5 runs (41 to 55 atoms): 516 to 1,727 s each on 16 vCPUs (AMD EPYC).", "def2-TZVPD single points in PySCF, in three functionals in SMD water, 4 runs (57 to 61 atoms): 699 to 1,000 s each on 32 vCPUs (AMD EPYC, Intel Xeon).", "vibrations with outer waters by B3LYP-D4 in C-PCM water, in PySCF, 10 runs (41 to 57 atoms): 1,477 to 2,396 s each on 32 vCPUs (AMD EPYC, Intel Xeon).", "a search by a learned potential (OrbMol-v2, with a cheap continuum), with single points and forces by B3LYP-D4 in C-PCM water in PySCF (24 atoms): 581 s on 16 vCPUs (Intel Xeon).", "relaxation with outer waters by B3LYP-D4 in C-PCM water, in PySCF (60 atoms): 1,129 s on 32 vCPUs (AMD EPYC)."]}